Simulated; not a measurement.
{"formula": "Rb2SrPuBr8", "space_group": "P-1", "property": "Bader charges", "method": {"name": "r²SCAN+U (U = 1 eV on Pu), with Bader's analysis of the density", "program": "our DFT code", "known_error": "In our tests on over 100 crystals, our DFT code's and VASP's mean charges of an element differed by 0.01 e in the median, and by about 0.3 e at most, in perchlorates, where our DFT code's match a calculation with all the electrons."}, "notes": ["Sites are numbered by element in the order of the structure's list, and are given only where an element's atoms differ by 0.05 e or more.", "A Bader charge is not an oxidation state: in a salt it's usually smaller, and in an alloy it also counts how the atoms share the space.", "Our own script averages the atoms' charges, and gives any maximum of the density on a bond between two like atoms of a non-metal or metalloid to those atoms.", "The values leave out spin–orbit coupling.", "The remaining notes are on the crystal's structure and ground state.", "An order of f orbitals can distort a crystal far more here than it really does.", "r²SCAN+U can choose the wrong magnetic order, or give one to a crystal that really has none."], "caution": "The crystal's structure or ground state is in some doubt; see the notes after the results.", "values": {"mean_charges_e": {"Rb": 0.86, "Sr": 1.62, "Pu": 2.11, "Br": -0.68}, "charges_of_unlike_sites_e": {"Br1": -0.65, "Br2": -0.82, "Br3": -0.6, "Br4": -0.67}, "mean_basin_volumes_Å3": {"Rb": 29.7, "Sr": 20.7, "Pu": 19.4, "Br": 42.4}}, "structure": {"cell": {"a": 6.488, "b": 8.67, "c": 9.235, "alpha": 79.65, "beta": 69.85, "gamma": 75.48}, "sites": [["Rb", "2i", 0.3592, 0.4626, 0.7822], ["Sr", "1a", 0, 0, 0], ["Pu", "1f", 0.5, 0, 0.5], ["Br", "2i", 0.1172, 0.8787, 0.669], ["Br", "2i", 0.1557, 0.6587, 0.0998], ["Br", "2i", 0.2675, 0.3083, 0.4728], ["Br", "2i", 0.4945, 0.0422, 0.7968]], "relaxed_in": "r²SCAN+U (U = 1 eV on Pu)", "starting_structure": "a calculated one from the Alexandria database"}, "ground_state": {"method": "r²SCAN+U", "program": "our DFT code", "energy_above_hull_meV_per_atom": 56, "magnetic_order": "ferromagnetic", "kind_of_order_is_decided_in_this_method": false}, "notes_on_the_results": {"notes": ["The basins leave out 6% of the cell, where the density is under 0.001 electrons per bohr³.", "The remaining notes are on the crystal's structure and ground state.", "The crystal's relaxation moved far from the starting structure.", "The crystal's relaxation began in space group P2/m with 12 atoms in the primitive cell, and didn't keep that symmetry.", "The ground state's moments on plutonium are the spins alone, without the orbital moments that spin–orbit coupling brings. The real moments on plutonium, and their order, may be quite different, or they may vanish.", "The magnetic order is undecided, since the lowest states are too close to rank with confidence."]}, "run_times": {"this_property": ["Our DFT code, r²SCAN+U single point with Bader charges (12 atoms, 96 k-points, spin-polarised): 3.0 min on 16 vCPUs (Intel Xeon)."]}}